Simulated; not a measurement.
{"formula": "Sr2AuP", "space_group": "R-3m", "property": "spin–orbit splittings at the band edges", "method": {"name": "r²SCAN with spin–orbit coupling", "program": "dft", "known_error": "In our tests on 11 semiconductors with no atom heavier than tellurium, r²SCAN's split-off energies were typically 5% under the measured ones (in Carrier and Wei, arXiv:cond-mat/0403409), while its gaps are usually too narrow, and its spin splittings have had only one test against measurement (Sakano et al., arXiv:1205.3005)."}, "notes": ["The bands, and so the gap, were made self-consistent with spin–orbit coupling, with no atom moved.", "The crystal has an inversion, which with time reversal keeps every level twofold, so no band's spins are split.", "Coordinates of k are in the reciprocal axes of the conventional cell."], "caution": "The crystal's structure or ground state is in some doubt; see the notes after the results.", "structure": {"cell": {"a": 4.504, "c": 21.026}, "sites": [["Sr", "6c", 0, 0, 0.2391], ["Au", "3a", 0, 0, 0], ["P", "3b", 0, 0, 0.5]], "relaxed_in": "r²SCAN+rVV10", "starting_structure": "a calculated one from the Alexandria database"}, "values": {"r²SCAN_gap_without_the_coupling_eV": 0.57, "r²SCAN_gap_with_the_coupling_eV": 0.48, "valence_top_at": "zone-boundary point k = (0, 0, 1.5)", "conduction_bottom_at": "zone-boundary point k = (0.5, 0, 0.5)", "valence_split_off_energy_eV": 0.092, "valence_spin_splitting_meV": 0, "valence_spin_splitting_coefficient_α_eV_Å": 0, "conduction_spin_splitting_meV": 0, "conduction_spin_splitting_coefficient_α_eV_Å": 0}, "ground_state": {"method": "r²SCAN+rVV10", "program": "dft", "energy_above_hull_meV_per_atom": 94, "magnetic_order": "none"}, "notes_on_the_results": {"notes": ["Without the coupling, the valence edge at the zone-boundary point k = (0, 0, 1.5) has three levels within 100 meV. With it, the second pair of levels there lies 25 meV lower than the first, and the third 148 meV lower. That fits one threefold level which the crystal field has split, with a split-off energy of 92 meV, though the levels' orbitals weren't examined.", "Without the coupling, the conduction edge isn't a threefold level that lies clear of the other bands, so it gets no split-off energy.", "The remaining notes are on the crystal's structure and ground state.", "Another structure of this formula, one from Alexandria in space group P2_1/m, lies 57 meV per atom below the crystal.", "At its size, the gap in r²SCAN+rVV10 is typically 20 to 40% too narrow, by our tests, and can be under half the real one."]}, "run_times": {"this_property": ["r²SCAN single point, 2 runs (4 atoms): 4 s (108 k-points) and 5 s (320 k-points) on 4 vCPUs (Intel Xeon).", "r²SCAN single point with band energies, 2 runs (4 atoms, 196 k-points): 5 s (bands at 8 k-points) and 8 s (bands at 100 k-points) on 4 vCPUs (Intel Xeon).", "r²SCAN+SOC single point with band energies (4 atoms, 108 k-points, with a search for the band edges over many further k-points): 5 s on 16 vCPUs (AMD EPYC).", "Together these used 2.8 vCPU-minutes."]}}